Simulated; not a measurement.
{"formula": "YCu2O4", "space_group": "C2/c", "property": "shifts of the vibrations at Γ with pressure", "method": {"name": "harmonic modes at Γ, from force constants by displacements in r²SCAN, in cells with 2% less and more volume, with the shape and atoms relaxed, in the same magnetic order", "program": "The DFT code, with our own scripts for the modes and their slopes", "known_error": "We haven't tested a magnet's slopes against measurement, but in 14 insulators without moments, half of 62 measured slopes, all under 10 cm⁻¹ per GPa, were met within 0.4."}, "notes": ["A Grüneisen parameter is −d ln ν/d ln V, and a slope is that times the frequency over the bulk modulus, both at zero pressure and 0 K.", "In our tests, two codes' Grüneisen parameters differed by up to 0.15 for lines above 170 cm⁻¹, and mostly by up to 0.4 for those from 90 to 150, and none under 90 was compared. For a line near 90 cm⁻¹ that pressure softens fast, they were −5.9 and −4.4.", "Polar modes are taken at their transverse frequencies.", "The cell's angles change too, so the axes' changes needn't add up to the volume's.", "The remaining notes are on the crystal's structure and ground state.", "r²SCAN can choose the wrong magnetic order, or give one to a crystal that really has none."], "caution": "The crystal's structure or ground state is in some doubt; see the notes after the results.", "values": {"highest_mode_slope_cm-1_per_GPa": 4.2, "highest_mode_gruneisen_parameter": 1.09, "least_gruneisen_parameter_of_modes_from_50_cm-1": 0.1, "modes": [{"frequency_cm-1": 155, "symmetry": "Bu", "allowed_in": "infrared", "gruneisen_parameter": 0.1, "slope_cm-1_per_GPa": 0.1, "kinetic_energy_and_motion": "Cu 76%, Y 22%"}, {"frequency_cm-1": 158, "symmetry": "Au", "allowed_in": "infrared", "gruneisen_parameter": 1.0, "slope_cm-1_per_GPa": 0.9, "kinetic_energy_and_motion": "Cu 80%, Y 16%"}, {"frequency_cm-1": 174, "symmetry": "Au", "allowed_in": "infrared", "gruneisen_parameter": 0.97, "slope_cm-1_per_GPa": 1.0, "kinetic_energy_and_motion": "Cu 84%"}, {"frequency_cm-1": 179, "symmetry": "Bu", "allowed_in": "infrared", "gruneisen_parameter": 0.95, "slope_cm-1_per_GPa": 1.0, "kinetic_energy_and_motion": "Cu 54%, Y 44%"}, {"frequency_cm-1": 189, "symmetry": "Bu", "allowed_in": "infrared", "gruneisen_parameter": 0.61, "slope_cm-1_per_GPa": 0.7, "kinetic_energy_and_motion": "Cu 68%, Y 19%"}, {"frequency_cm-1": 189, "symmetry": "Bg", "allowed_in": "Raman", "gruneisen_parameter": 1.41, "slope_cm-1_per_GPa": 1.6, "kinetic_energy_and_motion": "Y 98%"}, {"frequency_cm-1": 194, "symmetry": "Au", "allowed_in": "infrared", "gruneisen_parameter": 1.52, "slope_cm-1_per_GPa": 1.7, "kinetic_energy_and_motion": "Cu 63%, O 30%"}, {"frequency_cm-1": 198, "symmetry": "Au", "allowed_in": "infrared", "gruneisen_parameter": 1.14, "slope_cm-1_per_GPa": 1.3, "kinetic_energy_and_motion": "Cu 70%, O 19%"}, {"frequency_cm-1": 198, "symmetry": "Bg", "allowed_in": "Raman", "gruneisen_parameter": 1.36, "slope_cm-1_per_GPa": 1.6, "kinetic_energy_and_motion": "Y 98%"}, {"frequency_cm-1": 202, "symmetry": "Bu", "allowed_in": "infrared", "gruneisen_parameter": 0.21, "slope_cm-1_per_GPa": 0.2, "kinetic_energy_and_motion": "Cu 79%"}, {"frequency_cm-1": 210, "symmetry": "Ag", "allowed_in": "Raman", "gruneisen_parameter": 1.98, "slope_cm-1_per_GPa": 2.4, "kinetic_energy_and_motion": "Y 98%"}, {"frequency_cm-1": 212, "symmetry": "Au", "allowed_in": "infrared", "gruneisen_parameter": 1.68, "slope_cm-1_per_GPa": 2.1, "kinetic_energy_and_motion": "Cu 64%, Y 27%"}, {"frequency_cm-1": 264, "symmetry": "Bu", "allowed_in": "infrared", "gruneisen_parameter": 1.27, "slope_cm-1_per_GPa": 2.0, "kinetic_energy_and_motion": "Cu 54%, Y 26%, O 20%"}, {"frequency_cm-1": 272, "symmetry": "Bu", "allowed_in": "infrared", "gruneisen_parameter": 1.1, "slope_cm-1_per_GPa": 1.8, "kinetic_energy_and_motion": "Cu 65%, O 21%"}, {"frequency_cm-1": 294, "symmetry": "Ag", "allowed_in": "Raman", "gruneisen_parameter": 1.89, "slope_cm-1_per_GPa": 3.3, "kinetic_energy_and_motion": "O 99%"}, {"frequency_cm-1": 310, "symmetry": "Au", "allowed_in": "infrared", "gruneisen_parameter": 0.85, "slope_cm-1_per_GPa": 1.5, "kinetic_energy_and_motion": "Cu 89%"}, {"frequency_cm-1": 324, "symmetry": "Bg", "allowed_in": "Raman", "gruneisen_parameter": 1.77, "slope_cm-1_per_GPa": 3.4, "kinetic_energy_and_motion": "O 98%"}, {"frequency_cm-1": 333, "symmetry": "Ag", "allowed_in": "Raman", "gruneisen_parameter": 1.59, "slope_cm-1_per_GPa": 3.1, "kinetic_energy_and_motion": "O 100%"}, {"frequency_cm-1": 333, "symmetry": "Bg", "allowed_in": "Raman", "gruneisen_parameter": 1.8, "slope_cm-1_per_GPa": 3.5, "kinetic_energy_and_motion": "O 99%"}, {"frequency_cm-1": 359, "symmetry": "Bu", "allowed_in": "infrared", "gruneisen_parameter": 1.4, "slope_cm-1_per_GPa": 2.9, "kinetic_energy_and_motion": "O 92%"}, {"frequency_cm-1": 381, "symmetry": "Bu", "allowed_in": "infrared", "gruneisen_parameter": 1.22, "slope_cm-1_per_GPa": 2.7, "kinetic_energy_and_motion": "O 93%"}, {"frequency_cm-1": 395, "symmetry": "Bg", "allowed_in": "Raman", "gruneisen_parameter": 1.22, "slope_cm-1_per_GPa": 2.8, "kinetic_energy_and_motion": "O 99%; stretches Cu–O"}, {"frequency_cm-1": 421, "symmetry": "Au", "allowed_in": "infrared", "gruneisen_parameter": 1.19, "slope_cm-1_per_GPa": 2.9, "kinetic_energy_and_motion": "O 85%"}, {"frequency_cm-1": 436, "symmetry": "Ag", "allowed_in": "Raman", "gruneisen_parameter": 1.52, "slope_cm-1_per_GPa": 3.9, "kinetic_energy_and_motion": "O 100%; stretches Cu–O"}, {"frequency_cm-1": 445, "symmetry": "Au", "allowed_in": "infrared", "gruneisen_parameter": 1.13, "slope_cm-1_per_GPa": 2.9, "kinetic_energy_and_motion": "O 92%"}, {"frequency_cm-1": 468, "symmetry": "Bu", "allowed_in": "infrared", "gruneisen_parameter": 1.41, "slope_cm-1_per_GPa": 3.9, "kinetic_energy_and_motion": "O 69%, Cu 31%; stretches Cu–O"}, {"frequency_cm-1": 478, "symmetry": "Bg", "allowed_in": "Raman", "gruneisen_parameter": 1.27, "slope_cm-1_per_GPa": 3.6, "kinetic_energy_and_motion": "O 100%"}, {"frequency_cm-1": 506, "symmetry": "Au", "allowed_in": "infrared", "gruneisen_parameter": 1.43, "slope_cm-1_per_GPa": 4.2, "kinetic_energy_and_motion": "O 76%, Cu 24%; stretches Cu–O"}, {"frequency_cm-1": 507, "symmetry": "Bu", "allowed_in": "infrared", "gruneisen_parameter": 1.31, "slope_cm-1_per_GPa": 3.9, "kinetic_energy_and_motion": "O 73%, Cu 27%; stretches Cu–O"}, {"frequency_cm-1": 510, "symmetry": "Ag", "allowed_in": "Raman", "gruneisen_parameter": 1.32, "slope_cm-1_per_GPa": 4.0, "kinetic_energy_and_motion": "O 100%; stretches Cu–O"}, {"frequency_cm-1": 519, "symmetry": "Au", "allowed_in": "infrared", "gruneisen_parameter": 1.31, "slope_cm-1_per_GPa": 4.0, "kinetic_energy_and_motion": "O 76%, Cu 24%; stretches Cu–O"}, {"frequency_cm-1": 531, "symmetry": "Ag", "allowed_in": "Raman", "gruneisen_parameter": 1.24, "slope_cm-1_per_GPa": 3.9, "kinetic_energy_and_motion": "O 100%; stretches Cu–O"}, {"frequency_cm-1": 533, "symmetry": "Bg", "allowed_in": "Raman", "gruneisen_parameter": 0.98, "slope_cm-1_per_GPa": 3.0, "kinetic_energy_and_motion": "O 100%; stretches Cu–O"}, {"frequency_cm-1": 550, "symmetry": "Bg", "allowed_in": "Raman", "gruneisen_parameter": 1.24, "slope_cm-1_per_GPa": 4.0, "kinetic_energy_and_motion": "O 100%; stretches Cu–O"}, {"frequency_cm-1": 587, "symmetry": "Bu", "allowed_in": "infrared", "gruneisen_parameter": 1.25, "slope_cm-1_per_GPa": 4.3, "kinetic_energy_and_motion": "O 78%, Cu 22%; stretches Cu–O"}, {"frequency_cm-1": 598, "symmetry": "Ag", "allowed_in": "Raman", "gruneisen_parameter": 0.92, "slope_cm-1_per_GPa": 3.2, "kinetic_energy_and_motion": "O 100%; stretches Cu–O"}, {"frequency_cm-1": 611, "symmetry": "Au", "allowed_in": "infrared", "gruneisen_parameter": 1.22, "slope_cm-1_per_GPa": 4.4, "kinetic_energy_and_motion": "O 78%, Cu 22%; stretches Cu–O"}, {"frequency_cm-1": 621, "symmetry": "Bu", "allowed_in": "infrared", "gruneisen_parameter": 1.1, "slope_cm-1_per_GPa": 4.0, "kinetic_energy_and_motion": "O 78%, Cu 22%; stretches Cu–O"}, {"frequency_cm-1": 651, "symmetry": "Au", "allowed_in": "infrared", "gruneisen_parameter": 1.09, "slope_cm-1_per_GPa": 4.2, "kinetic_energy_and_motion": "O 87%; stretches Cu–O"}], "bulk_modulus_GPa": 171, "percent_change_of_axes_for_1_percent_of_volume": {"a": 0.41, "b": 0.18, "c": 0.37}}, "structure": {"cell": {"a": 7.843, "b": 9.561, "c": 5.599, "beta": 133.68}, "sites": [["Y", "4e", 0, 0.3752, 0.25], ["Cu", "4a", 0, 0, 0], ["Cu", "4c", 0.25, 0.25, 0], ["O", "8f", 0.154, 0.1786, 0.1954], ["O", "8f", 0.2106, 0.425, 0.0995]], "relaxed_in": "r²SCAN", "starting_structure": "a calculated one from the Materials Project"}, "ground_state": {"method": "r²SCAN", "program": "dft", "energy_above_hull_meV_per_atom": 0, "magnetic_order": "antiferromagnetic"}, "notes_on_the_results": {"notes": ["A separate calculation of its harmonic spectrum, by frozen waves, found no imaginary mode at its own wavevectors.", "The remaining notes are on the crystal's structure and ground state.", "Without a U, the gap in r²SCAN of a compound with moments on an open d shell can be several times too narrow."]}, "run_times": {"this_property": ["r²SCAN relaxation in a fixed cell, 7 runs (14 atoms, 245 k-points, spin-polarised): from 25 s (1 step) to 55 s (5 steps) on 16 vCPUs (AMD EPYC), summing to 4.4 min.", "r²SCAN finite-difference Γ-point phonons with their ground state, 3 runs (14 atoms, 245 k-points, spin-polarised): 11 to 12 min each on 16 vCPUs (AMD EPYC), summing to 34 min.", "Together these used 10 vCPU-hours."]}}